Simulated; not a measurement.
{"fragment": "SiH2I", "formula": "SiH2I", "covered_by": "CO*, 6 in the cell, or 5.7 a nm²", "face": "δ-Ni₂Si(100)", "about": "Part of a network of reactions for the thermal atomic layer deposition of Ni2Si on itself. The slab was cut from the crystal at rev-vdW-DF2's lattice (a = 5.016, b = 3.715, c = 7.040 Å), and is 6.9 Å thick, with its lowest 44% of atoms held and Ni outermost. In rev-vdW-DF2 it had the lowest surface energy, by only 1 to 3%, of 57 endings of 9 low-index faces that aren't polar, each in its smallest cell, at chemical potentials midway between those of the film's equilibria with its two neighbouring solids. In rev-vdW-DF2's tests of this slab with Cl, CO and an adatom, a finer k-mesh than the energies' moved an energy of adsorption by up to 0.007 eV (0.5%), a wider cell (where the site was the same) by 0.009 eV (0.7%), and more held layers by 0.07 eV (5.0%), where the percentages are of those energies' mean size. The film is taken to be this form of the crystal, though it may grow in another, or be amorphous.", "method": "Plane-wave PAW DFT in our DFT code. rev-vdW-DF2 made the structures and vibrations, from starts that learned potentials proposed, and r²SCAN+rVV10, optB88-vdW and RPBE are single points on those structures. optB88-vdW is close kin to rev-vdW-DF2, so their agreement shows little. RPBE has no dispersion, so it binds large fragments too weakly, to the slab and to each other. A star marks what is adsorbed. Energies are electronic, with no zero-point energy unless they say so. PET-MAD ran with D3 dispersion. The slab is Ni48Si24, with its lowest 32 atoms held, in a cell of 1.05 nm² by 22.5 Å, with a dipole correction. Its k-mesh is 2×2 shifted for structures and 3×3 for energies, which are extrapolated from a Gaussian smearing of 0.2 eV. Each energy had a search for lower electronic states. rev-vdW-DF2's also tested for a magnet, and the other methods have spin only where it found one. In a bond or a structure the slab's atoms are marked (s) and the layer's (l), and z is from the slab's highest atom under the layer alone. Atoms count as bonded within 1.22 times the sum of their covalent radii plus 0.1 Å, and hollows of different stacking aren't told apart. Wavenumbers are with the slab held still, so by the reduced mass the stretch of a bond to one of its atoms is too low, by up to about half where that atom is much the lighter. The layer is held still too, so the stretch of a heavy atom's bond to one of its light atoms can be several times too low. The layer's copies are spectators, and whatever the equation names is added to them. Every structure has that same count, which stay whole on the slab but are arranged anew, and its energy is taken against the layer alone, as its own search arranged it, which needn't be the lowest way. What is added can squeeze the spectators into the rest of a small cell, which can cost more than on a wide face at this coverage. Only a metal atom that is added, bare or in a complex, may bond to spectators, and not if one of its ligands is their like. Any other bond to one counts as another species, and so as another step. Whether such a layer would form, or last at a process's temperature, isn't tested here.", "the_layer_alone_in_rev-vdW-DF2": {"copies_by_their_bonds": {"C to 1 Ni": 6}}, "known_errors": ["Against 9 binding energies of H, O and small molecules on Ru, Rh and Ir, derived from measurements, the mean absolute error was 0.33 eV (29% of the mean size) in rev-vdW-DF2, 0.49 (43%) in r²SCAN+rVV10, 0.33 (29%) in optB88-vdW and 0.29 (25%) in RPBE. In rev-vdW-DF2, all of them were too strong. RPBE's error is mostly that of NH₃ and two alkanes, which it binds too weakly or not at all. In rev-vdW-DF2, 7 differences between them of over 0.2 eV (0.61 on average) were 25% off, and 100% had the right sign. So rev-vdW-DF2 missed our pass mark (0.2 eV and 25%, with differences under 50% off and 85% right in sign). Trends between faces are barely tested. No measured case had a halogen, a precursor or a large ligand, or was on Mo or a compound.", "That check is of clean faces. Among spectators only two values were checked, water's binding among O on Ru and CO's barrier to burning among O on Rh (with 0.44 of a layer, against the measured 0.5), and the mean absolute error was 0.18 eV (20% of the mean size) in rev-vdW-DF2, 0.33 (37%) in r²SCAN+rVV10, 0.18 (21%) in optB88-vdW and 0.27 (30%) in RPBE. These are too few for a pass.", "A lower arrangement may exist. A fragment that is no step's reactant has seldom had such a start.", "Of 161 random states and tops on covered faces, a search twice as long from another seed found one lower by over 0.1 eV for 29 (18%), by 1.12 eV at most, and only a higher one for 25. It found one for 1 of the 2 that had none.", "In 14 random cases with no spin in the narrower cells, VASP's r²SCAN+rVV10 gave the saddles' heights over their two ends within 0.008 eV of this program's on average (1.0% of their mean size), and 0.04 eV at worst."], "search": "The learned potential PET-MAD relaxed 64 starts, and then 32 changes to the lowest. Some were set aside, as it bonded to a spectator (5 starts). Another learned potential relaxed the lowest again. DFT relaxed 5 of the proposed structures.", "reaction": "SiH4(g) + HI(g) → SiH2I* + 1.5 H2(g)", "its_energy_eV": {"covered": {"rev-vdW-DF2": -2.25, "r²SCAN+rVV10": -2.46, "optB88-vdW": -2.26, "RPBE": -1.13, "range": "1.33 eV, 66% of their mean size (0.21 eV without RPBE)", "signs": "agree"}, "clean": {"rev-vdW-DF2": -2.98, "r²SCAN+rVV10": -3.35, "optB88-vdW": -2.78, "RPBE": -2.1}}, "rise_from_the_clean_face_eV": {"rev-vdW-DF2": 0.73, "r²SCAN+rVV10": 0.89, "optB88-vdW": 0.52, "RPBE": 0.97, "range": "0.45 eV, 58% of their mean size (0.37 eV without RPBE)", "signs": "agree"}, "in_rev-vdW-DF2": {"bonded": "Si to 2 Ni; I to 1 Ni", "bonded_on_the_clean_face": "Si to 3 Ni; H to 1 Ni; I to 1 Ni", "bonds_to_the_slab_Å": {"Si1–Ni(s)": [2.27, 2.41], "I4–Ni(s)": [2.53]}, "own_bonds_Å": {"Si1–H2": 1.49, "Si1–H3": 1.49, "Si1–I4": 2.67}, "bader_charge_e": 0.19, "bader_charges_e": {"Si1": 1.71, "H2": -0.62, "H3": -0.62, "I4": -0.27}, "work_function_eV": {"the_layer_alone": 5.7, "with_it": 5.51}, "wavenumbers_cm-1": "39 46 113 115 239 288 479 595 651 906 2138 2156", "to_the_nearest_spectators_Å": ["H2–C(l) 2.87", "H3–C(l) 2.87", "I4–O(l) 3.64"], "structure_Å": "Si1 0.00 0.00 1.55; H2 -0.59 1.15 2.29; H3 1.19 -0.50 2.30; I4 -1.70 -1.83 2.47; Ni(s) 0.42 0.44 -0.64; Ni(s) -1.28 -1.36 0.03; C(l) -2.16 3.36 1.35; C(l) 3.46 -1.97 1.36; O(l) -4.25 -4.43 2.53"}, "doubts": ["Some of these results are doubtful; see the notes after them."], "notes_on_the_results": {"doubts": ["SiH2I* on the clean face has a pose 0.11 eV lower in rev-vdW-DF2 that counts as broken, though its Si–I distance is only 3.35 Å, so its energy depends on where a bond is taken to end.", "In rev-vdW-DF2 1 of 6 starts of SiH2I* on the clean face didn't stay as they were. The lowest of those became SiH2* + I*, 0.11 eV below the given state, which may be short-lived."]}, "run_times": ["a search for a fragment's layers with the learned potential PET-MAD (112 atoms): 4,357 s on 16 vCPUs (AMD EPYC).", "anneals by molecular dynamics, and relaxations with a learned potential, and not DFT (84 atoms): 110 s on one shared H100.", "relaxations with a learned potential, and not DFT, 2 runs (84 to 88 atoms): 2 s each on one shared H100.", "rev-vdW-DF2 relaxation of a slab in our DFT code, 10 runs (84 to 88 atoms): 111 to 416 s each on 16 vCPUs (AMD EPYC, Intel Xeon).", "rev-vdW-DF2 single point on a slab in our DFT code, with a search for lower electronic states, 3 runs (84 to 88 atoms): 34 to 484 s each on 16 vCPUs (AMD EPYC).", "a search for a fragment's poses with the learned potential PET-MAD (76 atoms): 509 s on 16 vCPUs (Intel Xeon).", "a search for a fragment's poses among spectators with the learned potential PET-MAD (88 atoms): 379 s on 16 vCPUs (AMD EPYC).", "r²SCAN+rVV10 single point on a slab in our DFT code, with a search for lower electronic states, 2 runs (84 to 88 atoms): 141 to 208 s each on 16 vCPUs (AMD EPYC).", "optB88-vdW single point on a slab in our DFT code, with a search for lower electronic states, 2 runs (84 to 88 atoms): 62 to 124 s each on 16 vCPUs (AMD EPYC, Intel Xeon).", "RPBE single point on a slab in our DFT code, with a search for lower electronic states, 2 runs (84 to 88 atoms): 42 to 56 s each on 16 vCPUs (AMD EPYC, Intel Xeon).", "rev-vdW-DF2 force constants of an adsorbate by finite differences in our DFT code (88 atoms): 322 s on 16 vCPUs (AMD EPYC)."]}